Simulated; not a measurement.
{"title": "Y dissolved in AuAl₂", "series": ["Guests in AuAl₂, on the Al site", "Guests in AuAl₂, on the Au site", "Y in intermetallic compounds, on a host atom's site"], "method": "Plane-wave PAW DFT in our DFT code, in a neutral periodic cell of the ideal crystal, of fixed size, at 0 K, with no zero-point energy or spin–orbit coupling. The learned potential PET-MAD-S 1.6 proposed starting structures, and gives none of the values. r²SCAN relaxed them with quicker settings: a 2×2×2 k-mesh, a smearing of 0.2 eV, coarser grids, larger cores for a host's late metals, and plane waves that fade out around 390 eV. r²SCAN's energies are single points at those structures, on a 6×6×6 mesh (interpolated from a coarser one) with that cutoff at 450 eV and a search for lower electronic and magnetic states, and are extrapolated from a smearing of 0.1 eV to none. PBEsol, RPBE and optB86b-vdW gave single points on the coarse mesh, with spin only where r²SCAN has moments and with those structures stretched to each one's own lattice, and take r²SCAN's correction for the mesh.", "definitions": "A solution energy is that of putting one guest atom in the crystal, and is positive where that costs energy. The guest comes from hexagonal close-packed Y. A removed host atom goes to a reservoir at either of two limits. Each is where the host meets that pure element (face-centred cubic Au; face-centred cubic Al) or, if that comes first, where the other element's vacancies cost nothing. Each method has its own limits, which are named as in r²SCAN. These are outer bounds, which ignore antisites, the host's other compounds and any that the guest would form. A relaxation volume is by how much the defect would swell a free crystal, from the cell's pressure. The strain energy is roughly what that swelling would take off the solution energy, and hasn't been taken off. A route's highest saddle includes the making of any vacancy, and so is its activation energy in equilibrium, along its easiest direction. Routes and sites that aren't listed aren't compared, and may be lower.", "known_errors": "These solution energies haven't been checked against measurements. In compounds, activation energies were on average 51% off the measured ones, and 9 of 10 were too high. That misses our mark for the values. In tests, a final mesh 1.6 times as dense moved 9 solution energies by 0.03 eV on average (0.9% of their size, and 0.06 eV at most). Cells of twice the size moved 15 solution energies by 0.05 eV on average (1.4% of their size, and 0.19 eV at most). VASP in our DFT code's place moved 9 solution energies by 0.01 eV on average (0.3% of their size, and 0.03 eV at most).", "doubts": ["Some of these results are doubtful; see the notes after them."], "host": {"name": "AuAl₂", "structure": "fluorite", "space_group": "Fm-3m (225)", "r²SCAN lattice constants, Å": [6.012, 6.012, 6.012], "r²SCAN bulk modulus, GPa": 118, "supercell": "96 sites, at least 12.02 Å from their images", "formation energy, eV per atom": {"r²SCAN": -0.48, "PBEsol": -0.45, "RPBE": -0.42, "optB86b-vdW": -0.44}, "r²SCAN mean Bader charges, e": {"Au": -3.81, "Al": 1.9}, "r²SCAN chemical potentials, in eV from the pure elements'": {"Au-rich": {"Au": 0.0, "Al": -0.73}, "Al-rich": {"Au": -1.45, "Al": 0.0}}}, "sites": {"on the Au site": {"solution energy, eV": {"against pure Au": {"r²SCAN": 3.16, "PBEsol": 3.02, "RPBE": 2.96, "optB86b-vdW": 3.01}, "Au-rich": {"r²SCAN": 3.16, "PBEsol": 3.02, "RPBE": 2.96, "optB86b-vdW": 3.01}, "Al-rich": {"r²SCAN": 1.71, "PBEsol": 1.66, "RPBE": 1.71, "optB86b-vdW": 1.69}}, "agreement": "r²SCAN, PBEsol, RPBE and optB86b-vdW put its value against pure Au from 2.96 to 3.16 eV, a spread of 6% of r²SCAN's value.", "in r²SCAN": {"guest's nearest atoms' distances, Å": {"Al": [2.9, 2.91, 2.91, 3.22, 3.4, 3.4, 3.4, 3.55, 3.55, 3.55], "Au": [2.99, 2.99, 2.99]}, "guest's Bader charge, e": 1.59, "guest's Bader volume, Å³": 16.4, "guest's moment, μB": 0.0, "relaxation volume, Å³": 7.6, "those distances in the perfect crystal, Å": {"Al": [2.6, 2.6, 2.6, 2.6, 2.6, 2.6, 2.6, 2.6]}, "guest's distance from the site, Å": 1.78, "largest move of a host atom, Å": 2.4, "strain energy of the fixed cell, eV": 0.01, "atoms around the guest (x y z from it, Å)": "Al -0.55 2.80 -0.55; Al 2.80 -0.55 -0.55; Al -0.55 -0.55 2.80; Au 1.06 -1.98 -1.98; Au -1.98 1.07 -1.98; Au -1.98 -1.98 1.07; Al -1.86 -1.86 -1.86; Al 2.38 2.38 -0.45; Al 2.38 -0.44 2.38; Al -0.45 2.38 2.38"}}, "on the Al site": {"solution energy, eV": {"against pure Al": {"r²SCAN": 0.5, "PBEsol": 0.5, "RPBE": 0.42, "optB86b-vdW": 0.43}, "Au-rich": {"r²SCAN": -0.23, "PBEsol": -0.17, "RPBE": -0.21, "optB86b-vdW": -0.23}, "Al-rich": {"r²SCAN": 0.5, "PBEsol": 0.5, "RPBE": 0.42, "optB86b-vdW": 0.43}}, "agreement": "r²SCAN, PBEsol, RPBE and optB86b-vdW put its value against pure Al from 0.42 to 0.50 eV, a spread of 16% of r²SCAN's value.", "in r²SCAN": {"guest's nearest atoms' distances, Å": {"Au": [2.76, 2.76, 2.76, 2.76], "Al": [3.11, 3.11, 3.11, 3.11, 3.11, 3.11]}, "guest's Bader charge, e": 1.68, "guest's Bader volume, Å³": 14.9, "guest's moment, μB": 0.0, "relaxation volume, Å³": 17.2, "those distances in the perfect crystal, Å": {"Au": [2.6, 2.6, 2.6, 2.6], "Al": [3.01, 3.01, 3.01, 3.01, 3.01, 3.01]}, "guest's distance from the site, Å": 0.0, "largest move of a host atom, Å": 0.15, "strain energy of the fixed cell, eV": 0.06, "atoms around the guest (x y z from it, Å)": "Au 1.59 -1.59 -1.59; Au -1.59 -1.59 1.59; Au 1.59 1.59 1.59; Au -1.59 1.59 -1.59; Al 0.00 -3.11 0.00; Al 0.00 0.00 -3.11; Al -3.11 0.00 0.00; Al 0.00 0.00 3.11; Al 3.11 0.00 0.00; Al 0.00 3.11 0.00"}}}, "compared": {"Au-rich": {"lowest of these sites": {"r²SCAN": "Al site", "PBEsol": "Al site", "RPBE": "Al site", "optB86b-vdW": "Al site"}, "each route's highest saddle over the guest on its lowest site, eV": {"by Al vacancies": {"r²SCAN": 1.68, "PBEsol": 1.65, "RPBE": 1.23, "optB86b-vdW": 1.48}}}, "Al-rich": {"lowest of these sites": {"r²SCAN": "Al site", "PBEsol": "Al site", "RPBE": "Al site", "optB86b-vdW": "Al site"}, "each route's highest saddle over the guest on its lowest site, eV": {"by Al vacancies": {"r²SCAN": 2.41, "PBEsol": 2.32, "RPBE": 1.86, "optB86b-vdW": 2.14}}}}, "notes_on_the_results": {"doubts": ["In r²SCAN the guest and a vacancy on the Al sites still attract by 0.31 eV when 5.21 Å apart. If that comes from the cell's size, that site's solution, binding and activation energies are off by up to as much.", "The route by Al vacancies has doubts, which its own record lists."]}, "run_times": ["r²SCAN relaxation of the perfect supercell, in our DFT code (96 atoms): 43 s on 16 vCPUs (AMD EPYC).", "r²SCAN single points at the full cutoff, on the fine mesh with a search for lower electronic states, and on the coarse mesh, in our DFT code, 3 runs (96 atoms): 24 to 38 s each on one H100.", "single points in PBEsol, RPBE, optB86b-vdW, in our DFT code, 3 runs (96 atoms): 9 to 11 s each on one H100.", "relaxations of a reference crystal or molecule in each functional, in our DFT code, 8 runs (1 to 3 atoms): 5 to 14 s each on 8 vCPUs (AMD EPYC, Intel Xeon).", "a search for single sites' forms with the learned potential PET-MAD-S 1.6, which only proposes structures, 2 runs (96 atoms): 45 to 182 s each on 4 vCPUs (AMD EPYC, Intel Xeon).", "r²SCAN relaxations of one site, in our DFT code, 2 runs (96 atoms): 45 to 311 s each on 8 vCPUs (AMD EPYC 9755)."]}